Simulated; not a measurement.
{"formula": "KNa4GeAs3", "space_group": "Pnma", "property": "orbital make-up of the electronic states", "method": {"name": "r²SCAN+rVV10, with Löwdin's projections of the states", "program": "our DFT code", "known_error": "In our tests on 61 crystals, our DFT code and VASP agreed within 0.05 eV on a centre and 1 point on a share nine times in ten, but another choice of orbitals often changes a share by 10 to 60% of itself, and typically moves a centre by 0.1 eV, or by 0.3 for an early metal's d and 0.7 for a metal's p."}, "notes": ["Our DFT code projects the states on free atoms' orbitals, made orthogonal by Löwdin's method, and our own script averages over energy, so counts and shares are approximate.", "A shell's centre is the mean energy of the middle 80% of its filled states, over all its element's atoms, and its marks are the means around their 10% and 90% points. Its count includes its share of the bonds, so a formally empty shell has one too.", "Energies are from the valence-band top, and states are counted down to −17 eV. A shell may have gaps between its marks, so its centre is a mean and needn't be a level. Weight in a distant band can pull a mark far out, and the centre too.", "The shares of the highest filled and the lowest empty state are means over any states that are degenerate with them. Those within 0.3 eV can differ, since a flatter band nearby can outweigh that state.", "The rest of the states lies in shells that aren't named, such as most elements' outer s, or in no orbital, as between the atoms. Most metals' empty p shells aren't projected on, so their neighbours' counts and shares take in part of that weight."], "caution": "The crystal's structure or ground state is in some doubt; see the notes after the results.", "values": {"filled_shells": {"K 3p": {"electrons_per_atom": 6.0, "centre_eV": -14.35, "lower_mark_eV": -14.4, "upper_mark_eV": -14.3}, "Ge 4s": {"electrons_per_atom": 1.3, "centre_eV": -9.19, "lower_mark_eV": -11.7, "upper_mark_eV": -6.3}, "Ge 4p": {"electrons_per_atom": 2.7, "centre_eV": null, "lower_mark_eV": null, "upper_mark_eV": -2.0}, "As 4s": {"electrons_per_atom": 1.7, "centre_eV": -9.57, "lower_mark_eV": -11.6, "upper_mark_eV": -5.5}, "As 4p": {"electrons_per_atom": 4.3, "centre_eV": -1.36, "lower_mark_eV": -3.7, "upper_mark_eV": -0.2}}, "shares_within_0.3_eV_of_the_valence_band_top_percent": {"As 4p": 95, "the rest": 5}, "shares_within_0.3_eV_of_the_conduction_band_bottom_percent": {"Ge 4p": 44, "As 4p": 37, "As 4s": 1, "the rest": 17}, "shares_of_the_highest_filled_state_percent": {"As 4p": 97, "the rest": 3}, "shares_of_the_lowest_empty_state_percent": {"Ge 4p": 46, "As 4p": 30, "As 4s": 2, "the rest": 22}}, "structure": {"cell": {"a": 15.077, "b": 4.715, "c": 13.05}, "sites": [["K", "4c", 0.0164, 0.25, 0.1281], ["Na", "4c", 0.0631, 0.25, 0.4273], ["Na", "4c", 0.0796, 0.25, 0.69], ["Na", "4c", 0.2576, 0.25, 0.2641], ["Na", "4c", 0.2867, 0.25, 0.559], ["Ge", "4c", 0.2941, 0.25, 0.9152], ["As", "4c", 0.14, 0.25, 0.908], ["As", "4c", 0.3658, 0.25, 0.075], ["As", "4c", 0.3824, 0.25, 0.7674]], "relaxed_in": "r²SCAN+rVV10", "starting_structure": "a measured one from the Crystallography Open Database"}, "ground_state": {"method": "r²SCAN+rVV10", "program": "our DFT code", "energy_above_hull_meV_per_atom": 0, "magnetic_order": "none"}, "notes_on_the_results": {"notes": ["Part of Ge 4p lies far down, among the s bands, which pull its lower mark down to −9.9 eV, and can pull its centre too, which comes out at −4.10 eV, so neither is given as a value.", "The highest energy at which K 3p holds most of the states is −14.27 eV, and the next band begins 2.50 eV above that.", "The remaining notes are on the crystal's structure and ground state.", "At its size, the gap in r²SCAN+rVV10 is typically 20 to 40% too narrow, by our tests, and can be under half the real one."]}, "run_times": {"this_property": ["Our DFT code, r²SCAN+rVV10 single point with density of states (36 atoms, 54 k-points, 240-point k-mesh for the density of states): 4.1 min on 16 vCPUs (Intel Xeon)."]}}